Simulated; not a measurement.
{"fragment": "AlH3F", "formula": "AlH3F", "face": "Al₃Ta(110)", "about": "Part of a network of reactions for the thermal atomic layer deposition of Al3Ta on itself. The slab was cut from the crystal at rev-vdW-DF2's lattice (a = 3.846, c = 8.550 Å), and is 8.1 Å thick, with its lowest 57% of atoms held and Al outermost. In rev-vdW-DF2 it had the lowest surface energy of 23 endings of 9 low-index faces that aren't polar, each in its smallest cell, at chemical potentials midway between those of the film's equilibria with its two neighbouring solids. In rev-vdW-DF2's tests of this slab with Cl, CO and an adatom, a finer k-mesh than the energies' moved an energy of adsorption by up to 0.01 eV (0.7%), a wider cell (where the site was the same) by 0.01 eV (0.6%), and more held layers by 0.04 eV (2.3%), where the percentages are of those energies' mean size.", "method": "Plane-wave PAW DFT. rev-vdW-DF2 made the structures and vibrations, from starts that learned potentials proposed, and r²SCAN+rVV10, optB88-vdW and RPBE are single points on those structures. optB88-vdW is close kin to rev-vdW-DF2, so their agreement shows little, and RPBE has no dispersion, so it binds large fragments too weakly. A star marks what is adsorbed. Each fragment is alone in its cell on a clean face, where a film that grows is crowded and rough. Energies are electronic, with no zero-point energy unless they say so. The slab is Al66Ta18, with its lowest 48 atoms held, in a cell of 1.40 nm² by 25 Å, with a dipole correction. Its k-mesh is 2×2 shifted for structures and 3×3 for energies, which are extrapolated from a Gaussian smearing of 0.2 eV. Each energy had a search for lower electronic states. rev-vdW-DF2's also tested for a magnet, and the other methods have spin only where it found one. Free molecules and solids were relaxed in rev-vdW-DF2 too, in cells and meshes of their own, and each method has one cutoff for them and the slab. Atoms count as bonded within 1.22 times the sum of their covalent radii plus 0.1 Å, and hollows of different stacking aren't told apart. Wavenumbers are with the slab held still, so by the reduced mass the stretch of a bond to one of its atoms is too low, by up to about half where that atom is much the lighter.", "search": "The learned potential PET-MAD relaxed 40 starts, which were made by docking it at random sites. It then tried 16 changes to the lowest. Another learned potential relaxed 96 more starts. DFT relaxed 5 of the proposed structures.", "known_errors": ["Against 9 binding energies of H, O and small molecules on Ru, Rh and Ir, derived from measurements, the mean absolute error was 0.33 eV (29% of the mean size) in rev-vdW-DF2, 0.49 (43%) in r²SCAN+rVV10, 0.33 (29%) in optB88-vdW and 0.29 (25%) in RPBE. In rev-vdW-DF2, all of them were too strong. RPBE's error is mostly that of NH₃ and two alkanes, which it binds too weakly or not at all. In rev-vdW-DF2, 7 differences between them of over 0.2 eV (0.61 on average) were 25% off, and 100% had the right sign. So rev-vdW-DF2 missed our pass mark (0.2 eV and 25%, with differences under 50% off and 85% right in sign). Trends between faces are barely tested. No measured case had a halogen, a precursor or a large ligand, or was on Mo or a compound.", "In all 26 whole reactions that were checked against tabulated enthalpies (of metal halides, carbonyls and RuO₄), all four methods put the way from the gaseous precursor to the film too far uphill, by a mean 1.6 to 1.9 eV a molecule (47% to 57% of the mean size). Their spread doesn't show this error, and how it's shared among the steps is unknown.", "A random 75 early fragments were searched again, about three times as hard and from another seed. In rev-vdW-DF2 that found a state over 0.1 eV lower (3% of a mean formation energy) in 6 of them, by at most 0.8 eV. The larger ones among them had had about 50 to 65 starts on PET-MAD, where later ones have 112."], "first_starts_that_became_something_else_on_PET-MAD": {"AlH2F* + H*": 11, "AlHF* + H2*": 1}, "formation_energy_eV": {"reaction": "Al(solid) + HF(g) + H2(g) → AlH3F*", "rev-vdW-DF2": -2.48, "r²SCAN+rVV10": -2.7, "optB88-vdW": -2.67, "RPBE": -1.89, "range": "0.81 eV, 33% of their mean size (0.22 eV without RPBE)", "signs": "agree"}, "in_rev-vdW-DF2": {"bonded": "Al to 4 Al and 1 Ta; F to 1 Al; H to 1 Al (×3)", "bonds_to_the_slab_Å": {"Al1–Ta(s)": [2.72], "Al1–Al(s)": [2.73, 2.74, 2.76, 2.83], "F2–Al(s)": [1.91], "H3–Al(s)": [1.81], "H4–Al(s)": [1.81], "H5–Al(s)": [1.83]}, "own_bonds_Å": {"Al1–F2": 1.88, "Al1–H3": 1.81, "Al1–H4": 1.82, "Al1–H5": 1.78}, "bader_charge_e": -1.42, "bader_charges_e": {"Al1": 1.95, "F2": -0.95, "H3": -0.81, "H4": -0.8, "H5": -0.81}, "work_function_eV": {"clean": 4.01, "with_it": 4.25}, "d_band_centre_of_the_bonded_atoms_when_clean_eV": 0.47, "largest_move_of_a_slab_atom_Å": 0.17, "poses_and_their_eV_above_it_on_the_structures_mesh": [["Al to 4 Al and 1 Ta; F to 1 Al; H to 1 Al (×3)", 0.0], ["Al to 2 Al and 1 Ta; F to 1 Al; H to 1 Al and 1 Ta; H to 1 Al", 0.26], ["Al to 1 Al; F to 1 Al; H to 1 Al", 0.3], ["Al to 2 Al and 1 Ta; H to 1 Al (×2); H to 1 Al and 1 Ta", 0.34]], "structure_Å": "Al1 0.00 0.00 1.34; F2 -1.25 1.32 1.84; H3 -1.17 -1.31 1.78; H4 1.22 1.29 1.76; H5 1.19 -1.26 1.76; Ta(s) -0.03 0.04 -1.37; Al(s) 1.37 -2.01 0.11; Al(s) -1.44 2.10 0.10; Al(s) -1.42 -2.00 0.13; Al(s) 1.36 2.06 0.12"}, "doubts": ["Some of these results are doubtful; see the notes after them."], "notes_on_the_results": {"doubts": ["In DFT 1 of its 5 starts didn't stay whole, and the lowest of those became AlH2F* + H*, so this minimum may be a high and short-lived one, whose energy is no guide to how strongly the face binds it."]}, "run_times": ["a search for a fragment's poses with the learned potential PET-MAD (89 atoms): 222 s on 16 vCPUs (Intel Xeon).", "relaxations with a learned potential, and not DFT (89 atoms): 15 s on one shared H100.", "rev-vdW-DF2 relaxation of a slab, 6 runs (84 to 89 atoms): 35 to 399 s each on 16 vCPUs (AMD EPYC, Intel Xeon).", "rev-vdW-DF2 single point on a slab, with a search for lower electronic states, 3 runs (84 to 89 atoms): 18 to 568 s each on 16 vCPUs (AMD EPYC, Intel Xeon).", "r²SCAN+rVV10 single point on a slab, with a search for lower electronic states, 2 runs (84 to 89 atoms): 126 to 156 s each on 16 vCPUs (AMD EPYC).", "optB88-vdW single point on a slab, with a search for lower electronic states, 2 runs (84 to 89 atoms): 29 to 38 s each on 16 vCPUs (AMD EPYC).", "RPBE single point on a slab, with a search for lower electronic states, 2 runs (84 to 89 atoms): 28 to 58 s each on 16 vCPUs (AMD EPYC, Intel Xeon).", "rev-vdW-DF2 force constants of an adsorbate by finite differences in the DFT code (89 atoms): 383 s on 16 vCPUs (AMD EPYC)."]}